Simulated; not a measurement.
{"formula": "Mg17AgAl11", "space_group": "Cm", "property": "electric field gradients and quadrupole couplings", "method": {"name": "r²SCAN", "program": "dft", "known_error": "In our tests on 74 crystals, 83 quadrupole couplings of various elements lay typically 10% from the measured ones, and within 25% four times in five, though small ones can be far off."}, "notes": ["The gradients are for atoms at rest. Vzz is the tensor's principal value of largest size. A coupling is the size of eQVzz/h, for the isotope's tabulated quadrupole moment Q (Stone, IAEA, INDC(NDS)-0833, 2021). A site's number counts its element's sites in the structure's order."], "caution": "Some of these results are doubtful; see the notes after them.", "structure": {"cell": {"a": 10.454, "b": 14.746, "c": 9.041, "beta": 125.25}, "sites": [["Mg", "2a", 0, 0, 0], ["Mg", "2a", 0.0017, 0, 0.6548], ["Mg", "2a", 0.3197, 0, 0.7159], ["Mg", "2a", 0.346, 0, 0.346], ["Mg", "2a", 0.6054, 0, 0.2909], ["Mg", "4b", 0.0156, 0.3017, 0.3173], ["Mg", "4b", 0.0433, 0.3584, 0.0014], ["Mg", "4b", 0.2011, 0.1993, 0.6855], ["Mg", "4b", 0.3283, 0.3285, 0.0011], ["Mg", "4b", 0.3428, 0.3415, 0.4005], ["Mg", "4b", 0.4479, 0.1563, 0.6067], ["Ag", "2a", 0.6338, 0, 0.8241], ["Al", "2a", 0.814, 0, 0.1817], ["Al", "4b", 0.0929, 0.0924, 0.3676], ["Al", "4b", 0.1839, 0.1825, 0.1862], ["Al", "4b", 0.2274, 0.4084, 0.6368], ["Al", "4b", 0.2773, 0.0903, 0.0014], ["Al", "4b", 0.4984, 0.3172, 0.8147]], "relaxed_in": "r²SCAN", "starting_structure": "a calculated one from the Materials Project"}, "values": {"sites": {"Mg1": {"Vzz_1e21_V_per_m2": -0.05, "asymmetry": 0.34, "isotope": "25Mg", "quadrupole_coupling_size_MHz": 0.26, "highest_NQR_line_MHz": 0.076}, "Mg2": {"Vzz_1e21_V_per_m2": 0.22, "asymmetry": 0.2, "isotope": "25Mg", "quadrupole_coupling_size_MHz": 1.08, "highest_NQR_line_MHz": 0.32}, "Mg3": {"Vzz_1e21_V_per_m2": -0.71, "asymmetry": 0.62, "isotope": "25Mg", "quadrupole_coupling_size_MHz": 3.43, "highest_NQR_line_MHz": 0.965}, "Mg4": {"Vzz_1e21_V_per_m2": 0.28, "asymmetry": 0.17, "isotope": "25Mg", "quadrupole_coupling_size_MHz": 1.34, "highest_NQR_line_MHz": 0.4}, "Mg5": {"Vzz_1e21_V_per_m2": -0.49, "asymmetry": 0.82, "isotope": "25Mg", "quadrupole_coupling_size_MHz": 2.38, "highest_NQR_line_MHz": 0.648}, "Mg6": {"Vzz_1e21_V_per_m2": -0.5, "asymmetry": 0.69, "isotope": "25Mg", "quadrupole_coupling_size_MHz": 2.42, "highest_NQR_line_MHz": 0.673}, "Mg7": {"Vzz_1e21_V_per_m2": 0.37, "asymmetry": 0.6, "isotope": "25Mg", "quadrupole_coupling_size_MHz": 1.8, "highest_NQR_line_MHz": 0.51}, "Mg8": {"Vzz_1e21_V_per_m2": 0.42, "asymmetry": 0.94, "isotope": "25Mg", "quadrupole_coupling_size_MHz": 2.04, "highest_NQR_line_MHz": 0.545}, "Mg9": {"Vzz_1e21_V_per_m2": 0.3, "asymmetry": 0.37, "isotope": "25Mg", "quadrupole_coupling_size_MHz": 1.46, "highest_NQR_line_MHz": 0.427}, "Mg10": {"Vzz_1e21_V_per_m2": 0.42, "asymmetry": 0.74, "isotope": "25Mg", "quadrupole_coupling_size_MHz": 2.02, "highest_NQR_line_MHz": 0.556}, "Mg11": {"Vzz_1e21_V_per_m2": 0.48, "asymmetry": 0.97, "isotope": "25Mg", "quadrupole_coupling_size_MHz": 2.29, "highest_NQR_line_MHz": 0.61}, "Ag": {"Vzz_1e21_V_per_m2": 1.57, "asymmetry": 0.54}, "Al1": {"Vzz_1e21_V_per_m2": 0.51, "asymmetry": 0.87, "Vzz_axis": "along b", "isotope": "27Al", "quadrupole_coupling_size_MHz": 1.82, "highest_NQR_line_MHz": 0.492}, "Al2": {"Vzz_1e21_V_per_m2": -0.22, "asymmetry": 0.63, "Vzz_axis": "at 73° to its shortest bond (to Al)", "isotope": "27Al", "quadrupole_coupling_size_MHz": 0.772, "highest_NQR_line_MHz": 0.217}, "Al3": {"Vzz_1e21_V_per_m2": 0.28, "asymmetry": 0.76, "Vzz_axis": "at 84° to its shortest bond (to Al)", "isotope": "27Al", "quadrupole_coupling_size_MHz": 0.99, "highest_NQR_line_MHz": 0.273}, "Al4": {"Vzz_1e21_V_per_m2": 0.23, "asymmetry": 0.9, "Vzz_axis": "at 68° to its shortest bond (to Al)", "isotope": "27Al", "quadrupole_coupling_size_MHz": 0.827, "highest_NQR_line_MHz": 0.222}, "Al5": {"Vzz_1e21_V_per_m2": 0.32, "asymmetry": 0.68, "Vzz_axis": "at 86° to its shortest bond (to Al)", "isotope": "27Al", "quadrupole_coupling_size_MHz": 1.13, "highest_NQR_line_MHz": 0.316}, "Al6": {"Vzz_1e21_V_per_m2": -0.49, "asymmetry": 0.71, "Vzz_axis": "at 36° to its shortest bond (to Al)", "isotope": "27Al", "quadrupole_coupling_size_MHz": 1.72, "highest_NQR_line_MHz": 0.477}}}, "ground_state": {"method": "r²SCAN", "program": "dft", "energy_above_hull_meV_per_atom": 1, "magnetic_order": "none"}, "notes_on_the_results": {"notes": ["At Al1, a coarser mesh of k-points changes the gradient by 9%.", "At Al2, a coarser mesh of k-points changes the gradient by 9%.", "At Al3, a coarser mesh of k-points changes the gradient by 19%.", "At Al4, a coarser mesh of k-points changes the gradient by 23%.", "At Al5, a coarser mesh of k-points changes the gradient by 9%.", "At Al6, a coarser mesh of k-points changes the gradient by 8%.", "By Löwdin's projections, Al1's p orbital along the axis of Vzz holds 1.08 electrons, and the two across it 1.08 each on average; Al5's p orbital along the axis of Vzz holds 1.08 electrons, and the two across it 1.00 each on average; Al6's p orbital along the axis of Vzz holds 1.11 electrons, and the two across it 0.99 each on average. These counts move charge from anions to cations, so they compare only between sites with like neighbours, and to about 0.03 electron. In our tests an imbalance of under 0.2 electron followed the gradient poorly.", "At Mg1, Mg2, Mg3, Mg4, Mg5, Mg6, Mg7, Mg8, Mg9, Mg10, Mg11 and Ag, a coarser mesh of k-points may change the gradient by up to a quarter, or by 0.04 × 10²¹ V/m² where it is small.", "Where the asymmetry is near 1, Vzz's sign and axis say little."]}, "run_times": {"this_property": ["r²SCAN single point with electric field gradients, 2 runs (29 atoms): 23 s (96 k-points) and 32 s (192 k-points) on 16 vCPUs (AMD EPYC).", "r²SCAN single point (29 atoms, 180 k-points): 90 s on 16 vCPUs (AMD EPYC).", "Together these used 39 vCPU-minutes."]}}